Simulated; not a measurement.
{"formula": "K2Pt(NO2)4Br2", "space_group": "P2_1/c", "property": "lattice thermal conductivity", "of": {"temperature_K": 600}, "method": {"name": "the phonons' Boltzmann equation with three-phonon, four-phonon and isotope scattering, and wave-like tunnelling between branches, on forces from r²SCAN", "program": "The DFT code, phono3py 4.13 and FourPhonon 1.3, with our own scripts for the force constants", "known_error": "In our tests near 300 K, some in PBEsol, crystals that were too anharmonic for this method or had imaginary modes came out at 0.3 to 4 times the measured value."}, "notes": ["The crystal is taken as perfectly ordered, and any mixing of its elements on one kind of site, as in a solid solution, would usually lower the conductivity, and greatly if their masses differ widely.", "An element's sites are numbered in the order in which the structure lists them.", "Wavevectors q are in the reciprocal axes of the conventional cell.", "The values leave out spin–orbit coupling.", "The remaining notes are on the crystal's structure and ground state.", "In our tests on compounds of Rh, Ir, Pd, Pt or Au with oxygen or a halogen, the gap in r²SCAN was typically 30 to 50% narrower than HSE06's, which may itself be too wide."], "caution": "Some of these results are doubtful; see the notes after them.", "structure": {"cell": {"a": 7.34, "b": 9.383, "c": 9.502, "beta": 118.53}, "sites": [["K", "4e", 0.322, 0.0365, 0.654], ["Pt", "2a", 0, 0, 0], ["N", "4e", 0.1161, 0.0332, 0.2466], ["N", "4e", 0.1517, 0.6965, 0.5339], ["Br", "4e", 0.2996, 0.1275, 0.0055], ["O", "4e", 0.0045, 0.5737, 0.2071], ["O", "4e", 0.055, 0.7051, 0.9451], ["O", "4e", 0.3, 0.0131, 0.3392], ["O", "4e", 0.331, 0.7102, 0.64]], "relaxed_in": "r²SCAN", "starting_structure": "a calculated one from the Materials Cloud three-dimensional crystals database, as copied in the data set Massive Atomic Diversity"}, "values": {"conductivity_W_per_m_K": null}, "ground_state": {"method": "r²SCAN", "program": "dft", "energy_above_hull_meV_per_atom": 21, "magnetic_order": "none"}, "notes_on_the_results": {"notes": ["The conductivity isn't settled, since the calculation gives its phonons a mean width of 58.9% of their frequencies, counting none as over 100%, which is too wide for the method, whose limit is 8%. That width may be the method's error, since the crystal has stiff bonds, with phonons up to 1542 cm⁻¹, and where such bonds swing, as in a molecular ion, this method can overstate four-phonon scattering. Without four-phonon scattering, whose calculated rates are unsure once they are so high, the mean width would be 6.8%. The fitted force constants give no imaginary phonon.", "The solution itself came to 0.91 W/(m K), as a mean over directions. That and the figures below may be far off, and count as no values. In our tests, crystals that were too anharmonic mostly came out at 0.4 to 0.9 times their measured conductivities, but CuI at 4 times. The force constants were fitted to the forces in 70 randomly displaced supercells, with Born charges found by perturbation theory with r²SCAN.", "By direction, the solution came to 1.15 W/(m K) along a, 0.59 along b and 0.66 along c, and its principal values are 0.59, 0.63 and 1.52. The lowest lies along b.", "The heat capacity is 2.11 MJ/(m³ K). In displacements as large as classical thermal motion's, the cubic forces are 21% of the harmonic ones. The strongest bonds set that figure, which says little of a loosely held atom. Over all the modes, most of which carry little heat, the phonons' widths are on average 58.9% of their frequencies, and would be 6.8% without four-phonon scattering. Four-phonon collisions make 56% of the scattering of those that carry the heat.", "Half of the heat is carried by phonons below 23 cm⁻¹, and nine tenths below 41, in a spectrum that reaches 1542 and whose widest gap runs from 852 to 1325. Half is carried by free paths of over 3.7 nm, in modes that hold 0.22% of the heat capacity. Half is carried by phonons that are faster than 1.7 km/s, and half by those that live longer than 1.7 ps. These medians follow whichever modes still carry the heat, so more scattering can raise them. Those figures are of the mean over directions. In the worst one, half of the heat is carried by modes that hold 0.10% of the heat capacity, and the carriers' velocities have a median component that way of 1.3 km/s, and their lifetimes a median of 1.4 ps. In the best, those are 0.13%, 1.4 km/s and 2.0 ps.", "By frequency, 42% of the heat is carried below 20 cm⁻¹, and from there, in steps of 10 cm⁻¹, the shares are 35, 11, 5, 1 and 0%, with 5% above 70. By branch, counted from the lowest at each wavevector, the first 6 carry 23, 43, 23, 3, 3 and 1%, and the other 96 together 6%.", "These are the 8 modes with the largest shares of the heat on this mesh of 175 wavevectors, each with its number of equivalent wavevectors, its frequency, speed and lifetime, and their joint share: branch 2 at q = (0, 1/5, 0), ×2, 13 cm⁻¹, 1.8 km/s, 8.7 ps, 7.1%; branch 3 at q = (1/7, 0, 0), ×2, 24 cm⁻¹, 3.1 km/s, 2.0 ps, 5.0%; branch 3 at q = (0, 0, 1/5), ×2, 24 cm⁻¹, 2.9 km/s, 2.0 ps, 4.7%; branch 2 at q = (1/7, 1/5, 0), ×4, 20 cm⁻¹, 1.8 km/s, 2.9 ps, 4.4%; branch 2 at q = (0, 1/5, 1/5), ×4, 18 cm⁻¹, 1.8 km/s, 2.8 ps, 4.0%; branch 2 at q = (1/7, 1/5, −1/5), ×4, 20 cm⁻¹, 1.9 km/s, 2.5 ps, 3.9%; branch 2 at q = (0, 0, 1/5), ×2, 15 cm⁻¹, 1.9 km/s, 3.7 ps, 3.4%; branch 2 at q = (1/7, 0, 0), ×2, 13 cm⁻¹, 1.7 km/s, 4.3 ps, 3.3%. The modes nearest Γ also stand for the longer waves that the mesh misses, so their shares, and those of the lowest frequencies, depend on the mesh. The four-phonon rates are sampled at random, so the lifetime and share of a mode that is scattered mostly that way can be far off.", "It would be 18% higher without four-phonon scattering, the same with one isotope of each element, and the same by relaxation times. Tunnelling between modes gives 94% of it, or 0.86 W/(m K), which is left out of the shares of the heat above. In grains of 100 nm, whose walls scatter every phonon, it is 0.91 W/(m K), or 100% as much. That includes 0.86 W/(m K) of tunnelling, which was calculated again with the walls' scattering added to the modes' widths. Of the heat in those grains, tunnelling aside, half is carried below 24 cm⁻¹ and nine tenths below 41, and the lowest three branches carry 88%. With tunnelling, the conductivity within such a grain is 1.15 W/(m K) along a, 0.59 along b and 0.66 along c. Tunnelling isn't calculated again for the mean values without four-phonon scattering and with one isotope of each element, but is held at 0.86 W/(m K).", "By the fitted force constants, the lowest optical mode at Γ is 32 cm⁻¹, with 32% of its kinetic energy on Pt, 25% on O (13% on O4), 24% on Br and 11% on K; and the lowest mode of the waves that double the cell, at q = (0, 1/2, 0), is 21 cm⁻¹, moving the atoms mostly along a, with 31% of its kinetic energy on Pt, 26% on Br, 22% on O and 12% on K. Under 40 cm⁻¹ the fit can be off by tens of cm⁻¹, and can hide a weak instability. A mode can be low because its atoms are heavy, so these shares needn't show which atom is held most loosely.", "At 600 K its phonons are strongly damped. Heat then also shifts their frequencies, which is left out, and can change the value by a third or more. The widths and the four-phonon share may be too high, and the conductivity too low, since the crystal has stiff bonds, with phonons up to 1542 cm⁻¹, and where such bonds swing, as in a molecular ion, this method can overstate four-phonon scattering.", "A separate calculation of its harmonic spectrum, by frozen waves, found no imaginary mode at its own wavevectors."]}, "run_times": {"this_property": ["Drawing of randomly displaced supercells: 4 s on 4 vCPUs (AMD EPYC).", "r²SCAN single point, 72 runs: from 12 s (102 atoms, 2 k-points) to 2.1 min (136 atoms, 2 k-points) on 16 vCPUs (Intel Xeon), summing to 36 min.", "r²SCAN single point, 2 runs (102 atoms, 1 k-point): 25 to 29 s each on 4 vCPUs (Intel Xeon).", "r²SCAN DFPT permittivity and Born charges with their ground state (34 atoms, 24 k-points, further k-points of its own for the field's response): 81 s on 16 vCPUs (Intel Xeon).", "phono3py and FourPhonon, phonon Boltzmann transport with three-phonon scattering and randomly sampled four-phonon processes, after a fit of force constants to given forces (34 atoms, 175 three-phonon q-points): 15 min on 16 vCPUs (Intel Xeon).", "Together these used 14 vCPU-hours."]}}